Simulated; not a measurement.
{"formula": "TaNbW2", "space_group": "P4/mmm", "property": "optical response and colour of a metal", "method": {"name": "r²SCAN", "program": "dft", "known_error": "In our tests on 21 metals, its reflectance near 633 nm missed the measured one by 4 percentage points in the median, but by 19 to 28 in copper, TiN and AuAl₂, and in an earlier test by 38 in VN."}, "notes": ["The spectrum is that of independent particles, without local fields or spin–orbit coupling. The free electrons' damping isn't calculated, but taken as 0.1 eV. The transitions between bands are smeared by 0.1 eV, and their lifetimes, which would smooth peaks and dips, are left out.", "A reflectance is a flat surface's at normal incidence, and the colour is that of its mirror reflection in daylight. They and ε are means over polarisations. The film is free-standing and has that mean ε, and the sunlight is AM1.5G. The sphere is far smaller than the wavelength, and a value for a range is a mean over photon energy.", "The lowest plasmon is taken as the first energy at which ε₁ rises through zero with an ε₂ under 2, or under 5 if that zero is sharp. The strongest peak of energy loss can lie far higher. Over 8 eV ε₁ often grazes zero, so the plasmon can be many eV wide, and another zero could have counted. Its energy hasn't been tested against measurement."], "values": {"unscreened_plasma_energy_of_free_electrons_eV": 7.93, "least_unscreened_plasma_energy_over_polarisations_eV": 7.87, "polarisation_of_plasmon_and_onset": "none, as they are those of the mean ε", "lowest_plasmon_eV": 14.69, "interband_onset_eV": null, "reflectance_percent": {"450 nm": 51, "550 nm": 50, "633 nm": 56, "650 nm": 59}, "permittivity_at_633_nm": {"ε1": -4.3, "ε2": 17}, "interband_ε2": {"0.5 eV": 32, "0.75 eV": 25, "1 eV": 23, "1.25 eV": 22, "1.5 eV": 23, "2 eV": 16, "3 eV": 18, "5 eV": 24}, "plasmonic_quality_−ε1/ε2_at_633_nm": 0.25, "colour_CIELAB": {"L*": 77, "a*": 4, "b*": 0, "C*": 4}, "sunlight_absorbed_by_an_opaque_piece_percent": 34, "daylight_through_a_10_nm_film_percent": 25, "width_of_hyperbolic_range_eV": 0.0, "absorption_of_a_small_sphere_in_water_um2_per_um3": {"400 to 700 nm": 13, "700 to 1350 nm": 4.3}, "mean_interband_ε2_from_800_to_2500_nm": 24}, "structure": {"cell": {"a": 3.225, "c": 6.458}, "sites": [["Ta", "1a", 0, 0, 0], ["Nb", "1b", 0, 0, 0.5], ["W", "2h", 0.5, 0.5, 0.2504]], "relaxed_in": "r²SCAN", "starting_structure": "a calculated one from the Alexandria database"}, "ground_state": {"method": "r²SCAN", "program": "dft", "energy_above_hull_meV_per_atom": 23, "magnetic_order": "none"}, "notes_on_the_results": {"notes": ["The free electrons' plasma energy is 7.93 eV (8.0 across c and 7.9 along c). The mean ε₁ first rises through zero at 2.17 eV, but with an ε₂ of 17 that is too damped to count as a plasmon. The lowest zero that is sharp, or has little loss, is the plasmon at 14.69 eV.", "Up to 8 eV, the mean ε₂ of the transitions between bands has a local peak of 24 at 5.0 eV. It is already over 1 at 0.3 eV, the lowest energy that is looked at, so no onset is given. A clear window, in which it stays under 1 just above the plasmon, is looked for only where the plasmon lies under 5 eV.", "Between 0.5 and 5 eV, a small sphere of it in water absorbs with its most prominent peak at 3.96 eV, where its cross-section for each volume is 28 μm² per μm³ and ε is 1.5 + 13i. The sphere's plasmon needs ε₁ near −3.5 and a small ε₂."]}, "run_times": {"this_property": ["r²SCAN single point with independent-particle optics (4 atoms, 968 k-points, 484-point k-mesh for the optics, 69 bands, k·p interpolation between the k-points): 29 s on 4 vCPUs (Intel Xeon)."]}}